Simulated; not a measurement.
{"formula": "BaLa2Si6", "space_group": "P6/mmm", "property": "electric field gradients and quadrupole couplings", "method": {"name": "r²SCAN", "program": "dft", "known_error": "In our tests on 74 crystals, 83 quadrupole couplings of various elements lay typically 10% from the measured ones, and within 25% four times in five, though small ones can be far off."}, "notes": ["The gradients are for atoms at rest. Vzz is the tensor's principal value of largest size. A coupling is the size of eQVzz/h, for the isotope's tabulated quadrupole moment Q (Stone, IAEA, INDC(NDS)-0833, 2021)."], "caution": "Some of these results are doubtful; see the notes after them.", "structure": {"cell": {"a": 7.179, "c": 4.6}, "sites": [["Ba", "1a", 0, 0, 0], ["La", "2c", "1/3", "2/3", 0], ["Si", "6k", 0.3377, 0, 0.5]], "relaxed_in": "r²SCAN", "starting_structure": "a calculated one from the Alexandria database"}, "values": {"sites": {"Ba": {"Vzz_1e21_V_per_m2": 2.93, "asymmetry": 0.0, "isotope": "137Ba", "quadrupole_coupling_size_MHz": 16.7, "highest_NQR_line_MHz": 8.35}, "La": {"Vzz_1e21_V_per_m2": -1.65, "asymmetry": 0.0, "Vzz_axis": "along c", "isotope": "139La", "quadrupole_coupling_size_MHz": 8.24, "highest_NQR_line_MHz": 1.76}, "Si": {"Vzz_1e21_V_per_m2": -3.21, "asymmetry": 0.26}}}, "ground_state": {"method": "r²SCAN", "program": "dft", "energy_above_hull_meV_per_atom": 76, "magnetic_order": "none"}, "notes_on_the_results": {"notes": ["At La, a coarser mesh of k-points changes the gradient by 5%.", "At Ba and Si, a coarser mesh of k-points may change the gradient by up to a quarter, or by 0.04 × 10²¹ V/m² where it is small."]}, "run_times": {"this_property": ["r²SCAN single point with electric field gradients (9 atoms, 2,592 k-points): 9 s on 16 vCPUs (AMD EPYC).", "r²SCAN single point with electric field gradients (9 atoms, 1,134 k-points): 18 s on 4 vCPUs (AMD EPYC).", "Together these used 3.6 vCPU-minutes."]}}